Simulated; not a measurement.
{"formula": "GdSbTe3", "space_group": "R3m", "property": "electric field gradients and quadrupole couplings", "method": {"name": "r²SCAN+rVV10", "program": "dft", "known_error": "In our tests on 74 crystals, none a known magnet or with a U, 83 quadrupole couplings lay typically 10% from the measured ones, but small ones can be far off, and in four salts with nearly degenerate d orbitals Fe's Mössbauer splittings were mostly 1.6 to 3 times too large."}, "notes": ["The gradients are for atoms at rest. Vzz is the tensor's principal value of largest size. A coupling is the size of eQVzz/h, for the isotope's tabulated quadrupole moment Q (Stone, IAEA, INDC(NDS)-0833, 2021). A site's number counts its element's sites in the structure's order.", "Spin–orbit coupling is left out, which can move the gradients at and beside Gd, Sb and Te. In our tests it moved some heavy elements' by next to nothing, and Bi's in Bi₂Se₃ by over half.", "The gradient at Gd is less sure than the known error says: in our tests on three metals, Gd's was 0.4 to 1.6 times the measured one.", "The gradients are those of the magnetic state, whose order, uneven filling of the orbitals or slight distortion can give a site a gradient or an asymmetry that the structure's symmetry forbids. Where it makes a site's atoms differ, the largest is given. An NQR line leaves out the hyperfine field of that order, which would split it.", "The remaining notes are on the crystal's structure and ground state.", "Without spin–orbit coupling, a narrow gap in r²SCAN+rVV10 of a compound of Sb, Te, Hg or Tl can be too wide as well as too narrow.", "With spin–orbit coupling a gap in r²SCAN+rVV10 is usually too narrow, so it needn't be nearer the real one than the gap without.", "r²SCAN+rVV10 can choose the wrong magnetic order, or give one to a crystal that really has none."], "caution": "The crystal's structure or ground state is in some doubt; see the notes after the results.", "structure": {"cell": {"a": 4.332, "c": 31.125}, "sites": [["Gd", "3a", 0, 0, 0], ["Sb", "3a", 0, 0, 0.2027], ["Te", "3a", 0, 0, 0.3872], ["Te", "3a", 0, 0, 0.6035], ["Te", "3a", 0, 0, 0.8172]], "relaxed_in": "r²SCAN+rVV10", "starting_structure": "a calculated one, made by putting other elements into a structure from the Materials Project or the Crystallography Open Database and relaxing it with the learned potential PET-OMat"}, "values": {"sites": {"Gd": {"Vzz_1e21_V_per_m2": -0.04, "asymmetry": 0.39, "isotope": "155Gd", "quadrupole_coupling_size_MHz": 1.24, "highest_NQR_line_MHz": 0.635}, "Sb": {"Vzz_1e21_V_per_m2": -1.28, "asymmetry": 0.02, "Vzz_axis": "along c", "isotope": "121Sb", "quadrupole_coupling_size_MHz": 16.9, "highest_NQR_line_MHz": 5.06}, "Te1": {"Vzz_1e21_V_per_m2": 7.73, "asymmetry": 0.01}, "Te2": {"Vzz_1e21_V_per_m2": 9.66, "asymmetry": 0.0}, "Te3": {"Vzz_1e21_V_per_m2": -11.4, "asymmetry": 0.0}}}, "ground_state": {"method": "r²SCAN+rVV10", "program": "dft", "energy_above_hull_meV_per_atom": 36, "magnetic_order": "antiferromagnetic", "kind_of_order_is_decided_in_this_method": false}, "notes_on_the_results": {"notes": ["Among the atoms of Sb, Vzz lies along 2 different directions.", "By Löwdin's projections, Sb's p orbital along the axis of Vzz holds 0.91 electrons, and the two across it 0.90 each on average. These counts move charge from anions to cations, so they compare only between sites with like neighbours, and to about 0.03 electron. In our tests an imbalance of under 0.2 electron followed the gradient poorly.", "The remaining notes are on the crystal's structure and ground state.", "The magnetic order is undecided, since the lowest states are too close to rank with confidence.", "The ground state's band edges weren't searched for again with spin–orbit coupling, so its gap with that may be too wide."]}, "run_times": {"this_property": ["r²SCAN+rVV10 single point with electric field gradients (20 atoms, 128 k-points, spin-polarised): 4.0 min on 16 vCPUs (Intel Xeon).", "r²SCAN+rVV10 single point (20 atoms, 128 k-points, spin-polarised): 5.1 min on 16 vCPUs (Intel Xeon).", "Together these used 2.4 vCPU-hours."]}}